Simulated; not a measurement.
{"formula": "Cu3In", "space_group": "Pmmn", "property": "relaxed structure and formation energy", "method": {"name": "r²SCAN", "program": "dft", "known_error": "On alloys and other crystals with few anions or none in our tests, it missed measured formation enthalpies by 0.05 eV per atom and volumes by 1.5% on average. Its competing phases and elements may have used any of our builds. Put on one zero, their energies agreed within 0.13 meV per atom in nine of ten, but about one magnetic run in fifty ended in another state."}, "notes": ["A learned potential took the relaxation's first steps, and DFT finished it. No distortion of lower symmetry was looked for, except any that an order of spins or orbitals brings, so the crystal may be unstable against one.", "The hull is built from a list of measured and predicted phases of these elements, in the same method. Most of those were relaxed by a learned potential and then loosely by DFT, which in a few left the potential's cell as it was.", "In our tests the cohesive energies of 22 transition metals missed by 0.4 eV per atom on average, and a compound carries its elements' errors in proportion.", "The states at the Fermi level are averaged over about 0.1 eV.", "A label such as Cu1 counts that element's sites, in the structure's order.", "The formation energy is relative to fcc Cu and tetragonal In."], "structure": {"origin_choice": 2, "cell": {"a": 4.295, "b": 5.354, "c": 4.818}, "sites": [["Cu", "2a", 0.25, 0.25, 0.2066], ["Cu", "4e", 0.25, 0.5047, 0.6502], ["In", "2b", 0.25, 0.75, 0.147]], "relaxed_in": "r²SCAN", "before_relaxation": {"source": "a calculated one from the Alexandria database", "space_group": "Pmmn", "origin_choice": 2, "cell": {"a": 4.338, "b": 5.404, "c": 4.928}, "sites": [["Cu", "2a", 0.25, 0.25, 0.2085], ["Cu", "4e", 0.25, 0.5056, 0.648], ["In", "2b", 0.25, 0.75, 0.1434]]}}, "values": {"formation_energy_eV_per_atom": -0.008, "energy_above_hull_meV_per_atom": 24, "cohesive_energy_eV_per_atom": 3.53, "band_gap_eV": 0.0, "states_at_fermi_level_per_eV_per_atom": 0.3, "unenhanced_sommerfeld_coefficient_mJ_per_K2_per_mol_of_atoms": 0.71, "density_g_per_cm3": 9.16, "volume_Å3_per_atom": 13.85, "magnetic_order": "none", "dimensions_of_bonding": 3, "is_polar": false, "nearest_neighbours_Å": {"Cu–Cu": 2.54, "Cu–In": 2.69}, "neighbours": {"Cu1": "8 Cu (2 at 2.54, 4 at 2.61 and 2 at 3.01 Å) and 4 In (2 at 2.69 and 2 at 2.74 Å) [anticuboctahedron]", "Cu2": "8 Cu at 2.54 to 3.01 Å and 4 In (3 at 2.73 and 1 at 2.76 Å) [anticuboctahedron]", "In": "12 Cu at 2.69 to 2.76 Å [anticuboctahedron]"}, "shortest_distances_of_other_pairs_Å": {"In–In": 3.71}, "lowest_mixture_of_other_formulas": [{"formula": "Cu7In3", "space_group": "P-1", "share_of_atoms": 0.833, "formation_energy_eV_per_atom": -0.038, "structure_is_from": "the Materials Project"}, {"formula": "Cu", "share_of_atoms": 0.167}], "energy_above_that_mixture_meV_per_atom": 24}, "notes_on_the_results": {"notes": ["Another structure of this formula, one from the Materials Project in space group P6_3/mmc, lies 3 meV per atom below the crystal, which counts as a tie, and has nearly the same volume.", "The relaxed crystal is itself among the listed phases, one built by analogy with a form of Cu₃Al.", "No lower state came from starting with parallel spins."]}, "run_times": {"relaxation_and_ground_state": ["r²SCAN single point, 5 runs (8 atoms): from 10 s (96 k-points, spin-polarised) to 19 s (784 k-points) on 4 vCPUs (AMD EPYC), summing to 69 s.", "r²SCAN relaxation, 2 runs (8 atoms): 9 s (360 k-points, 5 steps) and 18 s (784 k-points, 6 steps) on 16 vCPUs.", "r²SCAN single point with band energies (8 atoms, 420 k-points, bands at 330 k-points): 9 s on 16 vCPUs (AMD EPYC).", "Together these used 14 vCPU-minutes."]}}